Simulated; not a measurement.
{"formula": "CaZnAl2", "space_group": "Cmcm", "property": "optical response and colour of a metal", "method": {"name": "r²SCAN", "program": "dft", "known_error": "In our tests on 21 metals, its reflectance near 633 nm missed the measured one by 4 percentage points in the median, but by 19 to 28 in copper, TiN and AuAl₂, and in an earlier test by 38 in VN."}, "notes": ["The spectrum is that of independent particles, without local fields or spin–orbit coupling. The free electrons' damping isn't calculated, but taken as 0.1 eV. The transitions between bands are smeared by 0.1 eV, and their lifetimes, which would smooth peaks and dips, are left out.", "A reflectance is a flat surface's at normal incidence, and the colour is that of its mirror reflection in daylight. They and ε are means over polarisations. The film is free-standing and has that mean ε, and the sunlight is AM1.5G. The sphere is far smaller than the wavelength, and a value for a range is a mean over photon energy.", "The lowest plasmon is taken as the first energy at which ε₁ rises through zero with an ε₂ under 2, or under 5 if that zero is sharp. The strongest peak of energy loss can lie far higher. Over 8 eV ε₁ often grazes zero, so the plasmon can be many eV wide, and another zero could have counted. Its energy hasn't been tested against measurement."], "values": {"unscreened_plasma_energy_of_free_electrons_eV": 4.01, "least_unscreened_plasma_energy_over_polarisations_eV": 2.72, "polarisation_of_plasmon_and_onset": "along a", "lowest_plasmon_eV": 13.22, "interband_onset_eV": null, "reflectance_percent": {"450 nm": 63, "550 nm": 61, "633 nm": 62, "650 nm": 61}, "permittivity_at_633_nm": {"ε1": -2.5, "ε2": 30}, "interband_ε2": {"0.5 eV": 40, "0.75 eV": 33, "1 eV": 37, "1.25 eV": 31, "1.5 eV": 30, "2 eV": 28, "3 eV": 17, "5 eV": 4.0}, "plasmonic_quality_−ε1/ε2_at_633_nm": 0.08, "colour_CIELAB": {"L*": 82, "a*": 1, "b*": -1, "C*": 2}, "sunlight_absorbed_by_an_opaque_piece_percent": 38, "daylight_through_a_10_nm_film_percent": 17, "width_of_hyperbolic_range_eV": 0.0, "absorption_of_a_small_sphere_in_water_um2_per_um3": {"400 to 700 nm": 11, "700 to 1350 nm": 4.6}, "mean_interband_ε2_from_800_to_2500_nm": 34}, "structure": {"cell": {"a": 4.289, "b": 16.492, "c": 9.19}, "sites": [["Ca", "4a", 0, 0, 0], ["Ca", "4c", 0, 0.1924, 0.25], ["Zn", "8f", 0, 0.355, 0.5254], ["Al", "4c", 0, 0.3917, 0.25], ["Al", "4c", 0, 0.5514, 0.25], ["Al", "8f", 0, 0.1947, 0.6024]], "relaxed_in": "r²SCAN", "starting_structure": "a calculated one from the Alexandria database"}, "ground_state": {"method": "r²SCAN", "program": "dft", "energy_above_hull_meV_per_atom": 40, "magnetic_order": "none"}, "notes_on_the_results": {"notes": ["The free electrons' plasma energy is 4.01 eV (5.4 along a, 2.7 along b and 3.4 along c). The plasmon is given for light polarised along a, where the crystal conducts best. That polarisation's ε₁ first rises through zero at 1.22 eV, but with an ε₂ of 17 that is too damped to count as a plasmon. The lowest zero that is sharp, or has little loss, is the plasmon at 13.22 eV.", "For light polarised along a, the ε₂ of the transitions between bands is already over 1 at 0.3 eV, the lowest energy that is looked at, so no onset is given. A clear window, in which it stays under 1 just above the plasmon, is looked for only where the plasmon lies under 5 eV.", "At 633 nm, by axis, ε is 3.0 + 34i along a, −13 + 29i along b and 2.4 + 26i along c. Depending on the polarisation, it reflects 61% along a, 68% along b and 57% along c, a contrast of 12 points by the unrounded values.", "The absorption of a small sphere of it in water has no strong, clear peak between 0.5 and 5 eV, but rises to 113 μm² per μm³ by 5 eV. The sphere's plasmon needs ε₁ near −3.5 and a small ε₂.", "From 0.38 eV to 2.35 eV, ε₁ is negative for one polarisation and positive for another. But to count as hyperbolic it has to be larger in size than ε₂ in both, and no such range is 0.05 eV wide. Within that stretch it comes nearest at 0.92 eV, where ε is −14 + 17i along a, 21 + 41i along b and 16 + 49i along c."]}, "run_times": {"this_property": ["r²SCAN single point with independent-particle optics (16 atoms, 240 k-points, 120-point k-mesh for the optics, 171 bands, k·p interpolation between the k-points): 53 s on 16 vCPUs (AMD EPYC)."]}}